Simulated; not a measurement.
{"formula": "BaMg2Si2", "space_group": "I4/mmm", "property": "Raman spectrum", "method": {"name": "harmonic modes at Γ, from force constants by perturbation theory in r²SCAN", "program": "The DFT code, with our own scripts for the modes and their symmetries", "known_error": "In our tests on 8 metals, half of 23 measured Raman lines were met within 2.1%, but three were 13 to 15% off."}, "notes": ["Only a few kinds of bond are examined in naming a mode's motion, so it may also stretch others.", "The lines' areas aren't calculated.", "The k-points can move a metal's low modes far: in our tests a denser mesh raised one by half in one metal, and made a large imaginary one real in another."], "caution": "Some of these results are doubtful; see the notes after them.", "values": {"lines_allowed_by_symmetry": 4, "strongest_line_cm-1": null, "strongest_line_percent_of_area": null, "strongest_line_efficiency_1e-9_per_cm_per_sr": null, "total_efficiency_1e-9_per_cm_per_sr": null, "lines": [{"frequency_cm-1": 144, "symmetry": "Eg", "kinetic_energy_and_motion": "Si 76%, Mg 24%; turns Si₂ groups"}, {"frequency_cm-1": 219, "symmetry": "B1g", "kinetic_energy_and_motion": "Mg 100%"}, {"frequency_cm-1": 279, "symmetry": "Eg", "kinetic_energy_and_motion": "Mg 76%, Si 24%; stretches Mg–Si"}, {"frequency_cm-1": 353, "symmetry": "A1g", "kinetic_energy_and_motion": "Si 100%; stretches Si–Si"}], "optical_modes_by_where_symmetry_allows_them": {"Raman": "A1g + B1g + 2Eg", "infrared": "2A2u + 2Eu"}}, "structure": {"cell": {"a": 4.652, "c": 11.024}, "sites": [["Ba", "2a", 0, 0, 0], ["Mg", "4d", 0, 0.5, 0.25], ["Si", "4e", 0, 0, 0.3878]], "relaxed_in": "r²SCAN", "starting_structure": "a measured one from the Crystallography Open Database"}, "ground_state": {"method": "r²SCAN", "program": "dft", "energy_above_hull_meV_per_atom": 0, "magnetic_order": "none"}, "notes_on_the_results": {"notes": ["In r²SCAN the crystal has no gap, so any laser would be in resonance.", "A separate calculation of its harmonic spectrum, by frozen waves, found no imaginary mode at its own wavevectors.", "The remaining notes are on the crystal's structure and ground state.", "Learned potentials relaxed some other structures of this formula and put them higher, and DFT didn't calculate them, so one may still be lower."]}, "run_times": {"this_property": ["r²SCAN DFPT Γ-point phonons with their ground state (5 atoms, 864 k-points): 71 s on 16 vCPUs (AMD EPYC)."]}}